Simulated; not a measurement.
{"fragment": "H", "formula": "H", "covered_by": "H*, 20 in the cell, or 12.7 a nm²", "face": "Rh(111)", "about": "Part of a network of reactions for the thermal atomic layer deposition of Rh on itself. The slab was cut from the crystal at rev-vdW-DF2's lattice (a = 3.811 Å), and is 6.6 Å thick, with its lowest 50% of atoms held. In rev-vdW-DF2's tests of this slab with Cl, CO and an adatom, a finer k-mesh than the energies' moved an energy of adsorption by up to 0.01 eV (0.6%), a wider cell (where the site was the same) by 0.04 eV (2.1%), and more held layers by 0.06 eV (3.0%), where the percentages are of those energies' mean size. The clean slab has no moment in rev-vdW-DF2, but r²SCAN+rVV10 has a magnetic state that is 3 meV an atom lower, which isn't used.", "method": "Plane-wave PAW DFT in our DFT code. rev-vdW-DF2 made the structures and vibrations, from starts that learned potentials proposed, and r²SCAN+rVV10, optB88-vdW and RPBE are single points on those structures. optB88-vdW is close kin to rev-vdW-DF2, so their agreement shows little. RPBE has no dispersion, so it binds large fragments too weakly, to the slab and to each other. A star marks what is adsorbed. Energies are electronic, with no zero-point energy unless they say so. PET-MAD ran with D3 dispersion. The slab is Rh100, with its lowest 50 atoms held, in a cell of 1.57 nm² by 22.5 Å, with a dipole correction. Its k-mesh is 2×2 shifted for structures and 3×3 for energies, which are extrapolated from a Gaussian smearing of 0.2 eV. Each energy had a search for lower electronic states. rev-vdW-DF2's also tested for a magnet, and the other methods have spin only where it found one. In a bond or a structure the slab's atoms are marked (s) and the layer's (l), and z is from the slab's highest atom under the layer alone. Atoms count as bonded within 1.22 times the sum of their covalent radii plus 0.1 Å, and hollows of different stacking aren't told apart. Wavenumbers are with the slab held still, so by the reduced mass the stretch of a bond to one of its atoms is too low, by up to about half where that atom is much the lighter. The layer is held still too, so the stretch of a heavy atom's bond to one of its light atoms can be several times too low. The layer's copies are spectators, and whatever the equation names is added to them. Every structure has that same count, which stay whole on the slab but are arranged anew, and its energy is taken against the layer alone, as its own search arranged it, which needn't be the lowest way. What is added can squeeze the spectators into the rest of a small cell, which can cost more than on a wide face at this coverage. Only a metal atom that is added, bare or in a complex, may bond to spectators, and not if one of its ligands is their like. Any other bond to one counts as another species, and so as another step. Whether such a layer would form, or last at a process's temperature, isn't tested here.", "the_layer_alone_in_rev-vdW-DF2": {"copies_by_their_bonds": {"H to 3 Rh": 20}}, "known_errors": ["Against 9 binding energies of H, O and small molecules on Ru, Rh and Ir, derived from measurements, the mean absolute error was 0.33 eV (29% of the mean size) in rev-vdW-DF2, 0.49 (43%) in r²SCAN+rVV10, 0.33 (29%) in optB88-vdW and 0.29 (25%) in RPBE. In rev-vdW-DF2, all of them were too strong. RPBE's error is mostly that of NH₃ and two alkanes, which it binds too weakly or not at all. In rev-vdW-DF2, 7 differences between them of over 0.2 eV (0.61 on average) were 25% off, and 100% had the right sign. So rev-vdW-DF2 missed our pass mark (0.2 eV and 25%, with differences under 50% off and 85% right in sign). Trends between faces are barely tested. No measured case had a halogen, a precursor or a large ligand, or was on Mo or a compound.", "That check is of clean faces. Among spectators only two values were checked, water's binding among O on Ru and CO's barrier to burning among O on Rh (with 0.44 of a layer, against the measured 0.5), and the mean absolute error was 0.18 eV (20% of the mean size) in rev-vdW-DF2, 0.33 (37%) in r²SCAN+rVV10, 0.18 (21%) in optB88-vdW and 0.27 (30%) in RPBE. These are too few for a pass.", "A lower arrangement may exist. A fragment that is no step's reactant has seldom had such a start.", "Of 161 random states and tops on covered faces, a search twice as long from another seed found one lower by over 0.1 eV for 29 (18%), by 1.12 eV at most, and only a higher one for 25. It found one for 1 of the 2 that had none.", "In 14 random cases with no spin in the narrower cells, VASP's r²SCAN+rVV10 gave the saddles' heights over their two ends within 0.008 eV of this program's on average (1.0% of their mean size), and 0.04 eV at worst."], "search": "The learned potential PET-MAD relaxed 56 starts, and then 32 changes to the lowest. Another learned potential relaxed the lowest again. DFT relaxed 4 of the proposed structures.", "reaction": "0.5 H2(g) → H*", "its_energy_eV": {"covered": {"rev-vdW-DF2": -0.46, "r²SCAN+rVV10": -0.59, "optB88-vdW": -0.4, "RPBE": -0.31, "range": "0.28 eV, 64% of their mean size (0.19 eV without RPBE)", "signs": "agree"}, "clean": {"rev-vdW-DF2": -0.52, "r²SCAN+rVV10": -0.64, "optB88-vdW": -0.46, "RPBE": -0.37}}, "rise_from_the_clean_face_eV": {"rev-vdW-DF2": 0.06, "r²SCAN+rVV10": 0.05, "optB88-vdW": 0.06, "RPBE": 0.06, "range": "0.01 eV, of values near zero (0.01 eV without RPBE)", "signs": "agree"}, "in_rev-vdW-DF2": {"bonded": "H to 3 Rh", "bonded_on_the_clean_face": "H to 3 Rh", "bonds_to_the_slab_Å": {"H1–Rh(s)": [1.83, 1.84, 1.85]}, "bader_charge_e": -0.14, "work_function_eV": {"the_layer_alone": 5.44, "with_it": 5.43}, "wavenumbers_cm-1": "767 795 1151", "to_the_nearest_spectators_Å": ["H1–H(l) 2.68", "H1–H(l) 2.69", "H1–H(l) 2.71"], "structure_Å": "H1 0.00 0.00 0.96; Rh(s) 1.34 0.78 -0.01; Rh(s) 0.00 -1.57 0.00; Rh(s) -1.34 0.80 -0.04; H(l) 1.33 2.33 0.96; H(l) -2.69 0.00 0.95; H(l) 2.71 -0.02 0.95"}, "notes": ["Some of the clean face's values are from a cell of another width."], "run_times": ["a search for a fragment's layers with the learned potential PET-MAD (137 atoms): 1,607 s on 16 vCPUs (AMD EPYC).", "anneals by molecular dynamics, and relaxations with a learned potential, and not DFT (120 atoms): 125 s on one shared H100.", "relaxations with a learned potential, and not DFT, 2 runs (120 to 121 atoms): 1 to 2 s each on one shared H100.", "rev-vdW-DF2 relaxation of a slab in our DFT code, 8 runs (120 to 121 atoms): 59 to 103 s each on 16 vCPUs (AMD EPYC).", "rev-vdW-DF2 single point on a slab in our DFT code, with a search for lower electronic states, 3 runs (120 to 121 atoms): 47 to 563 s each on 16 vCPUs (AMD EPYC).", "a search for a fragment's poses with the learned potential PET-MAD (101 atoms): 57 s on 16 vCPUs (AMD EPYC).", "a search for a fragment's poses among spectators with the learned potential PET-MAD (121 atoms): 177 s on 16 vCPUs (AMD EPYC).", "r²SCAN+rVV10 single point on a slab in our DFT code, with a search for lower electronic states, 2 runs (120 to 121 atoms): 254 to 278 s each on 16 vCPUs (AMD EPYC).", "optB88-vdW single point on a slab in our DFT code, with a search for lower electronic states, 2 runs (120 to 121 atoms): 62 to 76 s each on 16 vCPUs (AMD EPYC).", "RPBE single point on a slab in our DFT code, with a search for lower electronic states, 2 runs (120 to 121 atoms): 57 to 66 s each on 16 vCPUs (AMD EPYC).", "rev-vdW-DF2 force constants of an adsorbate by finite differences in our DFT code (121 atoms): 211 s on 16 vCPUs (AMD EPYC)."]}